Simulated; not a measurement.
{"formula": "Ga2S3", "space_group": "I4_1md", "property": "orbital make-up of the electronic states", "method": {"name": "r²SCAN+rVV10, with Löwdin's projections of the states", "program": "our DFT code", "known_error": "In our tests on 61 crystals, our DFT code and VASP agreed within 0.05 eV on a centre and 1 point on a share nine times in ten, but another choice of orbitals often changes a share by 10 to 60% of itself, and typically moves a centre by 0.1 eV, or by 0.3 for an early metal's d and 0.7 for a metal's p."}, "notes": ["Our DFT code projects the states on free atoms' orbitals, made orthogonal by Löwdin's method, and our own script averages over energy, so counts and shares are approximate.", "A shell's centre is the mean energy of the middle 80% of its filled states, over all its element's atoms, and its marks are the means around their 10% and 90% points. Its count includes its share of the bonds, so a formally empty shell has one too.", "Energies are from the valence-band top, and states are counted down to −17 eV. A shell may have gaps between its marks, so its centre is a mean and needn't be a level. Weight in a distant band can pull a mark far out, and the centre too.", "The shares of the highest filled and the lowest empty state are means over any states that are degenerate with them. Those within 0.3 eV can differ, since a flatter band nearby can outweigh that state.", "The rest of the states lies in shells that aren't named, such as most elements' outer s, or in no orbital, as between the atoms.", "The remaining notes are on the crystal's structure and ground state.", "The gap in r²SCAN+rVV10 is typically 20 to 30% too narrow, by our tests."], "caution": "The crystal's structure or ground state is in some doubt; see the notes after the results.", "values": {"filled_shells": {"Ga 4s": {"electrons_per_atom": 1.0, "centre_eV": -7.18, "lower_mark_eV": -13.5, "upper_mark_eV": -3.9}, "Ga 4p": {"electrons_per_atom": 1.7, "centre_eV": null, "lower_mark_eV": null, "upper_mark_eV": -1.6}, "S 3p": {"electrons_per_atom": 4.5, "centre_eV": -2.33, "lower_mark_eV": -5.5, "upper_mark_eV": -0.5}}, "shares_within_0.3_eV_of_the_valence_band_top_percent": {"S 3p": 96, "Ga 4p": 1, "the rest": 2}, "shares_within_0.3_eV_of_the_conduction_band_bottom_percent": {"Ga 4s": 38, "S 3p": 31, "Ga 4p": 15, "the rest": 15}, "shares_of_the_highest_filled_state_percent": {"S 3p": 98, "the rest": 2}, "shares_of_the_lowest_empty_state_percent": {"Ga 4s": 49, "S 3p": 27, "Ga 4p": 2, "the rest": 22}}, "structure": {"cell": {"a": 6.737, "c": 10.522}, "sites": [["Ga", "8b", 0, 0.2333, 0], ["S", "4a", 0, 0, 0.6258], ["S", "8b", 0, 0.2493, 0.2165]], "relaxed_in": "r²SCAN+rVV10", "starting_structure": "a calculated one from the Alexandria database"}, "ground_state": {"method": "r²SCAN+rVV10", "program": "our DFT code", "energy_above_hull_meV_per_atom": 31, "magnetic_order": "none"}, "notes_on_the_results": {"notes": ["Part of Ga 4p lies far down, among the s bands, which pull its lower mark down to −13.0 eV, and can pull its centre too, which comes out at −5.91 eV, so neither is given as a value.", "The remaining notes are on the crystal's structure and ground state.", "The crystal lies 31 meV per atom above another structure of this formula, a measured one (COD 8101056) in space group Cc."]}, "run_times": {"this_property": ["Our DFT code, r²SCAN+rVV10 single point with density of states (10 atoms, 5×5×5 k-mesh, 11×11×11 k-mesh for the density of states): 23 s on 16 vCPUs (AMD EPYC)."]}}